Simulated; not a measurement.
{"formula": "HfTi3O8", "space_group": "P-1", "property": "point defect", "of": {"defect": "Nb on Hf's site"}, "method": {"name": "HSE06 supercell at one k-point, with the atoms held where r²SCAN left them after a search in PBEsol, and corrected for its size", "program": "VASP 6.6.1, with our DFT code for the band gap and the permittivities, and pydefect 0.10.1 for the correction", "known_error": "Twenty donors' levels were 0.13 eV from measured ones on average, but the eight deeper than 0.1 eV were 0.3 off and the worst 1.2."}, "notes": ["Charges from +1 to −1 were calculated, in a supercell of 96 atoms whose images lie 10.3 Å apart. There, at one mean-value k-point, away from Γ, VASP relaxed eight defect structures with PBEsol, and then, with r²SCAN, the best at each charge that the defect held. A relaxation stops, often at its first step in the second functional, once it is predicted to gain under 4 meV more in the first or 8 meV in the second, and that gain is counted. One that runs out of steps may have up to 50 meV left. The size correction (after Kumagai and Oba) uses a static permittivity of 20 to 37 by axis.", "Where Nb has a partly filled d or f shell, its levels are less sure, since its structures and spins are r²SCAN's, and a hybrid too can misplace such a shell.", "Only the nearest neighbours are listed, so longer bonds may be left out.", "In such a compound of Ti, HSE06's gap may be too wide as well as too narrow, and the levels' depths err with it.", "The remaining notes are on the crystal's structure and ground state.", "The gap in r²SCAN is typically 20 to 30% too narrow, by our tests."], "caution": "Some of these results are doubtful; see the notes after them.", "structure": {"cell": {"a": 4.891, "b": 5.16, "c": 9.853, "alpha": 91.16, "beta": 90.99, "gamma": 99.23}, "sites": [["Hf", "2i", 0.2148, 0.2923, 0.228], ["Ti", "2i", 0.2172, 0.2761, 0.7245], ["Ti", "2i", 0.2349, 0.7904, 0.5234], ["Ti", "2i", 0.2372, 0.7901, 0.0265], ["O", "2i", 0.0377, 0.0412, 0.3764], ["O", "2i", 0.0461, 0.0427, 0.8702], ["O", "2i", 0.0598, 0.5562, 0.3781], ["O", "2i", 0.0687, 0.5327, 0.881], ["O", "2i", 0.4231, 0.6312, 0.6524], ["O", "2i", 0.4411, 0.1368, 0.5934], ["O", "2i", 0.4409, 0.6567, 0.1605], ["O", "2i", 0.4441, 0.1448, 0.0863]], "relaxed_in": "r²SCAN", "starting_structure": "an ordered model of a disordered alloy, made by putting other elements into a structure from the Materials Project or the Crystallography Open Database and relaxing it with the learned potential PET-OMat"}, "values": {"host_band_gap_eV": 4.06, "stable_charges": null, "transition_levels": [{"charges": "+1/0", "above_valence_band_eV": null, "below_conduction_band_eV": null}]}, "ground_state": {"method": "r²SCAN", "program": "our DFT code", "energy_above_hull_meV_per_atom": 50, "magnetic_order": "none"}, "notes_on_the_results": {"notes": ["VASP then ran HSE06 on two of the defect's structures and on the perfect cell, with the atoms held. Those are the states that were stable in r²SCAN or might become so, and the hybrid hasn't tested any other charge. The valence-band top is the perfect cell's highest level, moved by r²SCAN's step from its k-point to the true top, and the gap of 4.1 eV is HSE06's by our DFT code. These values leave out spin–orbit coupling, which hardly changes the ground state's gap.", "The study in r²SCAN has these doubts. An electron traps itself beside it by 0.43 eV, and in the perfect crystal by 0.32 eV, so the defect hardly binds it, and the energy and levels at a charge of 0 aren't counted. The hybrid ran only on its structures, so a level beside a charge of 0 isn't settled here either.", "As the Fermi level rises through the gap, the defect's charge seems to go from +1 to 0. (+1/0) isn't settled, and came out 3.44 eV above the valence-band top and 0.62 eV below the conduction-band bottom. No negative state was found to be stable in the gap (but no starting structure put a second electron into the first one's distortion).", "Counting from the valence-band top, the study from r²SCAN's energies, in the same gap, has (+1/0) at 3.62 eV. That study's energy at a charge of 0 isn't plain r²SCAN's, whose self-interaction tends to spread a carrier. The trapped electron's energy is taken from its orbital, as calculated in the same structure without that carrier. Not all of that study's levels are settled.", "At a charge of +1, it has 7 O at 1.92 to 2.21 Å, where Hf had 7 O at 2.02 to 2.21 Å. At a charge of 0, with one unpaired electron and 74% of the atoms' spin on one Ti, it has 7 O at 1.94 to 2.17 Å, where Hf had 7 O at 2.02 to 2.21 Å.", "At a charge of 0, HSE06 leaves a force of 0.7 eV/Å, net of any in the perfect cell, on an atom, so that state might gain up to some tenths of an eV by relaxing. With self-interaction taken out, the study in r²SCAN traps an electron 0.43 eV from the conduction-band bottom, at a charge of 0. Methods can differ by half an eV or more on such a carrier, even on one structure."]}, "run_times": {"this_property": ["Our DFT code, r²SCAN single point (24 atoms, 40 k-points): 13 s on 4 vCPUs (AMD EPYC).", "Our DFT code, HSE06 single point with band energies (24 atoms, 50 k-points, bands at 5 k-points): 3.5 min on 16 vCPUs (AMD EPYC).", "Our DFT code, r²SCAN single point with band energies (24 atoms, 96 k-points, bands at 4 k-points): 9 s on 16 vCPUs (AMD EPYC).", "Our DFT code, r²SCAN DFPT Γ-point phonons, permittivity and Born charges with their ground state (24 atoms, 64 k-points, 64-point k-mesh for the density and further k-points of its own for the field's response): 1.7 min on 16 vCPUs (AMD EPYC).", "pydefect, finite-size charge corrections, 18 runs: 2 to 4 s each on 4 vCPUs, summing to 50 s.", "Its runs, timed or not, include those on the perfect crystal, and the semilocal search for the defect's structures."]}}